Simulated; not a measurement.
{"formula": "MnCoAlB2", "space_group": "Amm2", "property": "magnetocrystalline anisotropy and orbital moments", "method": {"name": "r²SCAN with spin–orbit coupling, in the projected form, by second variation, summed by tetrahedra", "program": "dft", "known_error": "On 20 ferromagnetic metals in our tests, given their measured structures and orders, it had the measured easy direction for 16 and the anisotropy constant within a factor of two for 10, but another order can reverse its sign. r²SCAN has no unique form for spins that can tilt. On 60 random magnets with small cells, in the DFT code but with smearing, older PAW data and coarser k-meshes, the spin–orbit part in its multicollinear form, which we trust less, differed from the projected form's by a median of 21%, and had the other sign for 6. In the projected form, second variation came within 10% of self-consistent runs for 56 of the 58 of those that had both."}, "notes": ["The anisotropy is for 0 K, and includes the dipolar energy. We haven't tested the orbital moments against measurements.", "The remaining notes are on the crystal's structure and ground state.", "r²SCAN puts the magnetic metals Cr, Fe and Co too low in energy beside many of their compounds, so one that has been made can seem unstable, most of all where that element is among its competing phases.", "r²SCAN can give a metal moments that are too large, or that the real one lacks, and can choose the wrong order."], "caution": "Some of these results are doubtful; see the notes after them.", "values": {"anisotropy_constant_MJ_per_m3": 0.084, "anisotropy_energy_meV_per_magnetic_atom": 0.012, "easy_axis": "b", "hard_axis": "a", "direction_is_clear_of_the_k_point_error": true, "orbital_moments_μB": {"spins along b": {"Mn": 0.001, "Co": 0.024}, "spins along c": {"Mn": 0.004, "Co": 0.016}}}, "structure": {"cell": {"a": 2.864, "b": 2.946, "c": 10.886}, "sites": [["Mn", "2a", 0, 0, 0], ["Co", "2a", 0, 0, 0.2933], ["Al", "2b", 0.5, 0, 0.6491], ["B", "2b", 0.5, 0, 0.4398], ["B", "2b", 0.5, 0, 0.8539]], "relaxed_in": "r²SCAN", "starting_structure": "a calculated one from the Open Quantum Materials Database"}, "ground_state": {"method": "r²SCAN", "program": "dft", "energy_above_hull_meV_per_atom": 88, "magnetic_order": "antiferromagnetic"}, "notes_on_the_results": {"notes": ["In the calculated order, spins are parallel out to 2.69 Å, and opposed in all of the Co–Co pairs at 2.86 Å and in all of the Mn–Mn pairs at 2.86 Å. The real crystal's pattern can be another.", "Spin–orbit coupling is added to the collinear state by second variation. In r²SCAN the spin moments within atomic spheres are Mn ±2.06, Co ±0.66 μB. The magnetic atoms are taken to be those of Mn and Co.", "The easiest direction is b. Spins along c cost 0.0120 meV per magnetic atom more, and along a, the hardest, 0.0462. The barrier between the first two is K = 0.084 MJ/m³, to within about 0.027 from the k-points and how they are summed.", "In meV per magnetic atom, the energy along c less that along b is made of +0.0094 from spin–orbit coupling in second variation with smearing, −0.0017 from removing the smearing and +0.0044 from the dipolar fields between the atoms (without a sample's shape). Half the change in each element's spin–orbit energy is Mn −0.0284, Co +0.0389, Al −0.0004, B −0.0001. That splits what two elements cause together equally between them, and would add up to the first part if second order were exact.", "Orbital moments are means over a site's atoms, projected on orthogonalised (Löwdin) atomic orbitals, in second variation, and positive where parallel to the atom's spin.", "The elements' parts nearly cancel, so second variation may be far off a self-consistent result.", "The dipolar part is summed over the spin density of the run without spin–orbit coupling. It leaves out each atom's field on itself, taking an atom to be all the points that lie nearest to it. With touching spheres as the atoms, it would be +0.0030 meV per magnetic atom, in place of +0.0044.", "In its projected form, r²SCAN sees the spin density only along the direction that is being tested, so a tilt of the spins away from that direction has no exchange field.", "The finest k-mesh has 4,480 points. The directions' energies are summed on it by tetrahedra, which have no smearing but converge more slowly with the k-mesh. The density, the spin and orbital moments and the elements' shares have a Gaussian smearing of 0.1 eV. The PAW data and the cutoff, of 561 eV, are the defaults of the DFT code."]}, "run_times": {"this_property": ["r²SCAN single point (10 atoms, 560 k-points, spin-polarised): 41 s on 4 vCPUs (Intel Xeon).", "NumPy and SciPy, dipolar sum over the spin density: 7 s on 4 vCPUs (Intel Xeon).", "r²SCAN single point with force-theorem magnetic anisotropy, continued from the converged state (10 atoms, 560 k-points, 4,480-point k-mesh for the non-self-consistent bands, spin-polarised): 12 min on 4 vCPUs (Intel Xeon).", "Together these used 51 vCPU-minutes."]}}